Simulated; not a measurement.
{"formula": "YAuTe2", "space_group": "Ima2", "property": "Mössbauer parameters", "of": {"nucleus": "197Au"}, "method": {"name": "r²SCAN+rVV10", "program": "dft", "known_error": "Those of linear gold(I) were 11 to 38% too small, and those of square-planar gold(III) up to 1.9 mm/s off, most of all where the measured one is near zero."}, "notes": ["Spin–orbit coupling is left out, which can move the gradients at and beside Au and Te. In our tests it moved some heavy elements' by next to nothing, and Bi's in Bi₂Se₃ by over half.", "Where the asymmetry is near 1, the signs and Vzz's axis say little.", "The remaining notes are on the crystal's structure and ground state.", "The ground state's two gaps alone don't show whether spin–orbit coupling has inverted the bands.", "Without spin–orbit coupling, a narrow gap in r²SCAN+rVV10 of a compound of Sb, Te, Hg or Tl can be too wide as well as too narrow.", "With spin–orbit coupling a gap in r²SCAN+rVV10 is usually too narrow, unless the bands are inverted, so it needn't be nearer the real one than the gap without."], "values": {"sites": {"Au": {"isomer_shift_mm_per_s": null, "quadrupole_splitting_mm_per_s": 2.43, "Vzz_1e21_V_per_m2": 20.4, "asymmetry": 0.89, "Vzz_axis": "at 88° to its shortest bond (to Te)"}}}, "structure": {"cell": {"a": 8.139, "b": 4.108, "c": 13.119}, "sites": [["Y", "4b", 0.25, 0.0124, 0], ["Au", "4a", 0, 0, 0.1868], ["Te", "4a", 0, 0, 0.4119], ["Te", "4b", 0.25, 0.5642, 0.1835]], "relaxed_in": "r²SCAN+rVV10", "starting_structure": "a calculated one from the Alexandria database"}, "ground_state": {"method": "r²SCAN+rVV10", "program": "dft", "energy_above_hull_meV_per_atom": 32, "magnetic_order": "none"}, "notes_on_the_results": {"notes": ["The parameters are for atoms at rest. Velocities are for the γ ray of 77.3 keV. The splitting has the sign of eQVzz, for the ground level's tabulated quadrupole moment Q of +547 mb (Stone, IAEA, INDC(NDS)-0833, 2021).", "At Au the isomer shift comes out as +2.38 mm/s.", "By Löwdin's projections in the DFT code, Au's d orbitals hold 9.67 electrons, and dxy + dx²−y² − (dxz + dyz)/2 − dz² is −0.08, with z along the axis of Vzz. These counts move charge from anions to cations, so they compare only between sites with like neighbours, and to about 0.03 electron. A positive imbalance makes Vzz more positive, but uneven p orbitals, which aren't counted, often outweigh it.", "The isomer shift is against a source in Pt, from the density at the nucleus by a straight line that is fitted to the measured shifts of 12 sites. It misses those by nearly a fifth of their range, so the shift isn't given as a value."]}, "run_times": {"this_property": ["r²SCAN+rVV10 single point with electric field gradients (8 atoms, 189 k-points): 32 s on 4 vCPUs (Intel Xeon).", "r²SCAN+rVV10 single point (8 atoms, 189 k-points): 37 s on 4 vCPUs (AMD EPYC).", "Together these used 4.6 vCPU-minutes."]}}